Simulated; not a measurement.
{"formula": "CuRu2O6", "space_group": "C2", "property": "magnetic ground state among collinear orders", "method": {"name": "r²SCAN+U (U = 3 eV on Cu)", "program": "dft", "known_error": "It can choose the wrong order, or give one to a crystal that really has none, and on three antiferromagnets of divalent Cu in our tests, r²SCAN with a U made the strongest coupling 1.3 to 1.9 times the measured one. Its competing phases and elements may have used any of our builds. Put on one zero, their energies agreed within 0.13 meV per atom in nine of ten, but about one magnetic run in fifty ended in another state."}, "notes": ["The moments are spins alone, and a site's is that within a sphere whose radius is about 0.4 of its atom's shortest bond. That holds only a third to three quarters of a 4d or 5d ion's spin.", "A label such as Cu1 counts that element's sites, in the structure's order.", "With a U, an order of the d orbitals can distort a crystal far more than it really does."], "caution": "Some of these results are doubtful; see the notes after them.", "values": {"magnetic_order": "ferrimagnetic", "kind_of_order_is_decided_in_this_method": false, "net_moment_μB_per_formula_unit": 0.35, "magnetisation_T": 0.044, "site_moments_μB": {"Cu1": -0.61, "Cu2": 0.63, "Ru1": -1.11, "Ru4": -1.03, "Ru2": 1.04, "Ru3": 1.1, "O8": -0.06, "O1": -0.1, "O3": 0.05, "O2": 0.07, "O7": 0.05, "O5": 0.07}, "spin_polarisation_at_fermi_level_percent": -12, "list_of_orders": [{"order": "the ground state's order (spins opposed in none of the Cu2–Ru2 pairs at 2.90 Å, none of the Cu2–Ru3 pairs at 2.91 Å, none of the Cu1–Ru1 pairs at 2.94 Å, all of the Cu1–Ru3 pairs at 3.48 Å, all of the Ru2–Ru4 pairs at 3.54 Å, all of the Ru3–Ru4 pairs at 3.56 Å and all of the Ru1–Ru2 pairs at 3.57 Å)", "energy_meV_per_magnetic_atom": -4.7}, {"order": "spins opposed in half of the Cu2–Ru2 pairs at 2.90 Å, half of the Cu2–Ru3 pairs at 2.91 Å, none of the Cu1–Ru1 pairs at 2.94 Å, all of the Cu1–Ru3 pairs at 3.48 Å, all of the Ru2–Ru4 pairs at 3.54 Å, all of the Ru3–Ru4 pairs at 3.56 Å and all of the Ru1–Ru2 pairs at 3.57 Å", "energy_meV_per_magnetic_atom": -3.6}, {"order": "spins opposed in all of the Cu2–Ru2 pairs at 2.90 Å, all of the Cu2–Ru3 pairs at 2.91 Å, none of the Cu1–Ru1 pairs at 2.94 Å, all of the Cu1–Ru3 pairs at 3.48 Å, all of the Ru2–Ru4 pairs at 3.54 Å, all of the Ru3–Ru4 pairs at 3.56 Å and all of the Ru1–Ru2 pairs at 3.57 Å", "energy_meV_per_magnetic_atom": -2.8}, {"order": "spins opposed in all of the Cu2–Ru2 pairs at 2.90 Å, all of the Cu2–Ru3 pairs at 2.91 Å, all of the Cu1–Ru1 pairs at 2.94 Å, none of the Cu1–Ru3 pairs at 3.48 Å, all of the Ru2–Ru4 pairs at 3.54 Å, all of the Ru3–Ru4 pairs at 3.56 Å and all of the Ru1–Ru2 pairs at 3.57 Å", "energy_meV_per_magnetic_atom": 0}]}, "structure": {"cell": {"a": 14.733, "b": 8.524, "c": 4.336, "beta": 90.57}, "sites": [["Cu", "2a", 0, 0, 0], ["Cu", "4c", 0.1659, 0.5042, 0.5009], ["Ru", "2a", 0, 0.6538, 0], ["Ru", "2b", 0, 0.3219, 0.5], ["Ru", "4c", 0.16, 0.8447, 0.5026], ["Ru", "4c", 0.1718, 0.1794, 0.9944], ["O", "4c", 0.0513, 0.4952, 0.7523], ["O", "4c", 0.0553, 0.8244, 0.7513], ["O", "4c", 0.0599, 0.1725, 0.7504], ["O", "4c", 0.1078, 0.3261, 0.2481], ["O", "4c", 0.1106, 0.6692, 0.2565], ["O", "4c", 0.1119, 0.0062, 0.2346], ["O", "4c", 0.2164, 0.0111, 0.7393], ["O", "4c", 0.2223, 0.6881, 0.7539], ["O", "4c", 0.2258, 0.3432, 0.7434]], "relaxed_in": "r²SCAN+U (U = 3 eV on Cu)", "starting_structure": "a calculated one from the Alexandria database"}, "ground_state": {"method": "r²SCAN+U", "program": "dft", "energy_above_hull_meV_per_atom": 23}, "notes_on_the_results": {"notes": ["By their coarse meshes of k-points, the list's energies can be several meV off.", "The polarisation is averaged over about 0.1 eV, and is negative since it favours the minority spin.", "The crystal's relaxation began in space group P321 with 27 atoms in the primitive cell, and didn't keep that symmetry.", "Another structure of this formula, one built by analogy with a form of MgRu₂O₆, in space group P4_2/mnm, lies 17 meV per atom below the crystal.", "The magnetic order is undecided, since the lowest states are too close to rank with confidence. One of them has a net moment of 1.0 μB per formula unit, and the values are for another. Spins are parallel out to 2.96 Å, and opposed in all of the Cu1–Ru3 pairs at 3.46 Å and in all at 3.47 Å.", "This is the lowest state found from 70 collinear starts. The list's distances and energies, per Cu or Ru atom, are from rougher runs with fewer k-points, on the structure relaxed from parallel spins. With the two compared states relaxed and with the full k-points, this state lies 10.3 meV per Cu or Ru atom below the state that parallel spins led to. Some spins of a parallel start turned over by themselves, so there is no relaxed parallel state to compare with. The list leaves out further states, from −2.2 up.", "The electrons with a U may settle in several states, and this is the lowest that a search found in this cell. The orbitals with a U have less symmetry than the starting structure, and the atoms were free to follow.", "The crystal comes out as a metal with its U, which suits insulators: a U favours moments, and an order of charges or orbitals that would open a gap can be missed.", "The ground state leaves out spin–orbit coupling, which is strong on Ru, and can change or remove the moments, and with them the order and any gap."]}}